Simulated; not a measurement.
{"formula": "Hf5ZnSb3", "space_group": "P6_3/mcm", "property": "optical response and colour of a metal", "method": {"name": "r²SCAN", "program": "dft", "known_error": "In our tests on 21 metals, its reflectance near 633 nm missed the measured one by 4 percentage points in the median, but by 19 to 28 in copper, TiN and AuAl₂, and in an earlier test by 38 in VN."}, "notes": ["The spectrum is that of independent particles, without local fields or spin–orbit coupling. The free electrons' damping isn't calculated, but taken as 0.1 eV. The transitions between bands are smeared by 0.1 eV, and their lifetimes, which would smooth peaks and dips, are left out.", "A reflectance is a flat surface's at normal incidence, and the colour is that of its mirror reflection in daylight. They and ε are means over polarisations. The film is free-standing and has that mean ε, and the sunlight is AM1.5G. The sphere is far smaller than the wavelength, and a value for a range is a mean over photon energy.", "The lowest plasmon is taken as the first energy at which ε₁ rises through zero with an ε₂ under 2, or under 5 if that zero is sharp. The strongest peak of energy loss can lie far higher. Over 8 eV ε₁ often grazes zero, so the plasmon can be many eV wide, and another zero could have counted. Its energy hasn't been tested against measurement."], "structure": {"cell": {"a": 8.557, "c": 5.748}, "sites": [["Hf", "4d", "1/3", "2/3", 0], ["Hf", "6g", 0.2679, 0, 0.25], ["Zn", "2b", 0, 0, 0], ["Sb", "6g", 0.6137, 0, 0.25]], "relaxed_in": "r²SCAN", "starting_structure": "a calculated one from the Materials Project"}, "values": {"unscreened_plasma_energy_of_free_electrons_eV": 2.79, "least_unscreened_plasma_energy_over_polarisations_eV": 2.65, "polarisation_of_plasmon_and_onset": "along c", "lowest_plasmon_eV": 18.48, "interband_onset_eV": null, "reflectance_percent": {"450 nm": 48, "550 nm": 52, "633 nm": 56, "650 nm": 55}, "permittivity_at_633_nm": {"ε1": 0.77, "ε2": 23}, "interband_ε2": {"0.5 eV": 58, "0.75 eV": 46, "1 eV": 38, "1.25 eV": 33, "1.5 eV": 29, "2 eV": 23, "3 eV": 12, "5 eV": 12}, "colour_CIELAB": {"L*": 78, "a*": 1, "b*": 6, "C*": 6}, "sunlight_absorbed_by_an_opaque_piece_percent": 44, "daylight_through_a_10_nm_film_percent": 24, "width_of_hyperbolic_range_eV": 0.0, "absorption_of_a_small_sphere_in_water_um2_per_um3": {"400 to 700 nm": 15, "700 to 1350 nm": 4.6}, "mean_interband_ε2_from_800_to_2500_nm": 39}, "ground_state": {"method": "r²SCAN", "program": "dft", "energy_above_hull_meV_per_atom": 0, "magnetic_order": "none"}, "notes_on_the_results": {"notes": ["The free electrons' plasma energy is 2.79 eV (2.7 across c and 3.0 along c). The plasmon is given for light polarised along c, where the crystal conducts best. That polarisation's ε₁ first rises through zero at 0.59 eV, but with an ε₂ of 70 that is too damped to count as a plasmon. The lowest zero that is sharp, or has little loss, is the plasmon at 18.48 eV.", "For light polarised along c, the ε₂ of the transitions between bands is already over 1 at 0.3 eV, the lowest energy that is looked at, so no onset is given. A clear window, in which it stays under 1 just above the plasmon, is looked for only where the plasmon lies under 5 eV.", "At 633 nm, by axis, ε is 3.0 + 23i across c and −3.7 + 25i along c. Depending on the polarisation, it reflects 54% across c and 60% along c, a contrast of 7 points by the unrounded values.", "The absorption of a small sphere of it in water has no strong, clear peak between 0.5 and 5 eV, but rises to 41 μm² per μm³ by 5 eV. The sphere's plasmon needs ε₁ near −3.5 and a small ε₂.", "From 4.44 eV to 5.67 eV, ε₁ is negative for one polarisation and positive for another, and that is the widest of several such stretches. But to count as hyperbolic it has to be larger in size than ε₂ in both, and no such range is 0.05 eV wide. Within that stretch it comes nearest at 4.86 eV, where ε is 2.3 + 12i across c and −2.6 + 13i along c."]}, "run_times": {"this_property": ["r²SCAN single point with independent-particle optics (18 atoms, 200 k-points, 155 empty bands): 43 min on 16 vCPUs (AMD EPYC)."]}}